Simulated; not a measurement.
{"material": "amorphous Al₁O₀.₃₃N₀.₇₈ on 3C-SiC", "family": "amorphous insulators on silicon, germanium and other cubic channels", "design": {"channel": "3C-SiC", "host": "Al", "guest": null, "share": 0.1, "nitrogen": 0.7}, "what": "one periodic stack of amorphous Al₁O₀.₃₃N₀.₇₈ and 3C-SiC(001), with two interfaces", "formula": "Al56C60N54O23Si70", "method": "A stack is periodic, with two abrupt interfaces on 3C-SiC(001), and has no native oxide, interlayer, hydrogen or fixed charge. Both of the channel's faces end in Si. The insulator has just enough extra anions to take the electrons of the faces' cut bonds. The insulator was melted and quenched between the faces by the learned potential PET-MAD, with every mass set to 25 u, under restraints that keep the channel whole, its back bonds free of anions, the anions apart and the film unpolarised. Then r²SCAN relaxed it for up to about eight steps at one k-point, with the channel's inner planes held, and lined up the two sides by the potentials at their atoms. The insulator's edges are medians over 6 cells of the glass alone, which PET-MAD quenched and r²SCAN relaxed. They are from PBE0 with 1/ε∞ of exact exchange, in one snapshot of PET-MAD's zero-point and 300 K vibrations. The channel's edges are HSE06's at r²SCAN's lattice, with the valence edge raised as spin–orbit coupling raises r²SCAN's. The code is our DFT code, but for the channel's lattice and spin–orbit shift and the glass's ε∞, which are VASP's.", "check_against_measurements": {"summary": "This method failed its check, against internal photoemission from one group on 12 channels and photoemission from seven groups on silicon. Between channels, a change in the insulator's conduction edge over the channel's valence edge was 0.68 eV off (root mean square), where 0.5 was allowed and predicting no change gives 0.70. A change of insulator was 0.69 eV off for electrons, against 0.64, and 0.87 for holes, against 0.92. Without silica, both were about twice as far off as predicting no change. Against internal photoemission, the conduction edges of insulators other than silica lay 0.5 eV too low on silicon, on average, and 0.5 eV too high on germanium. Barriers for holes were 0.7 eV too high on average, and Al₂O₃'s and HfO₂'s on silicon 0.9 to 2.3 eV too high. Nine of the alloy channels weren't compared, SiGe among them. The channel's gap, which the barrier for electrons subtracts, is unchecked, as are the density, the permittivity and the bonds.", "properties": {}}, "caveats": ["The potential feels no long-range field, and it sets where the ions near the interface end up, and so the interface's dipole. Melting eight pairs again in r²SCAN moved their mean barriers by up to 0.7 eV, and the standard errors leave that out.", "A stack has a gap if r²SCAN gives it over 0.3 eV at its one k-point. The others are averaged in, and the mean is unsound if they are the majority.", "By our own rule, a cell is partly crystallised if its cations' strongest Bragg peak is over half a perfect crystal's. Glassy ones have 0.15 to 0.4 of it, and some lie between.", "The hybrid's gaps of these glasses can miss those of real films by about 2 eV either way. Silica's is 9.9 eV against a measured 8.9 (Afanas'ev and Stesmans, 2000)."], "this_stack": {"electron_barrier_ev": 2.12, "hole_barrier_ev": 0.024, "r2scan_gap_at_one_k_point_ev": 1.359}, "mean_of_all_stacks": {"electron_barrier_ev": 1.526, "hole_barrier_ev": 0.616, "percent_with_a_gap": 100.0}, "partly_crystallised": false, "strongest_bragg_peak_of_the_cations": 0.262, "mean_atom_of_the_channel_faces": {"bonds_to_insulator_anions": 2.0, "bonds_to_insulator_cations": 0.05, "bonds_along_the_face": 0.0, "share_with_under_four_bonds": 0.05}, "largest_force_left_ev_angstrom": 0.058, "quench_ps": 13.8, "structure_from_learned_potential": {"lattice_angstrom": [[8.708, 4.354, 0.0], [-4.354, 8.708, 0.0], [0.0, 0.0, 30.2]], "sites_fractional": [["Si", 0.0125, 0.0162, 0.4312], ["Si", 0.3039, 0.1006, 0.4286], ["Si", 0.2147, 0.4094, 0.4335], ["Si", 0.5052, 0.5088, 0.4369], ["Si", 0.3899, 0.7989, 0.4314], ["Si", 0.6722, 0.8889, 0.4319], ["Si", 0.5832, 0.1994, 0.4375], ["Si", 0.9368, 0.3182, 0.4234], ["Si", 0.7993, 0.606, 0.437], ["Si", 0.0918, 0.697, 0.434], ["C", 0.2546, 0.2556, 0.396], ["C", 0.3463, 0.9484, 0.3947], ["C", 0.4465, 0.6492, 0.3966], ["C", 0.5514, 0.3535, 0.4001], ["C", 0.6486, 0.0532, 0.3995], ["C", 0.7454, 0.7473, 0.3959], ["C", 0.846, 0.4553, 0.3977], ["C", 0.9523, 0.155, 0.394], ["C", 0.043, 0.8532, 0.3991], ["C", 0.1508, 0.5528, 0.3967], ["Si", 0.1068, 0.2033, 0.3586], ["Si", 0.1966, 0.899, 0.36], ["Si", 0.3007, 0.6, 0.3603], ["Si", 0.4047, 0.3032, 0.3607], ["Si", 0.4999, 1.0, 0.3602], ["Si", 0.5974, 0.698, 0.3605], ["Si", 0.6973, 0.3999, 0.3614], ["Si", 0.7963, 0.0998, 0.3608], ["Si", 0.8942, 0.8006, 0.3613], ["Si", 0.0022, 0.5039, 0.3599], ["C", 0.15, 0.05, 0.3244], ["C", 0.45, 0.15, 0.3244], ["C", 0.35, 0.45, 0.3244], ["C", 0.65, 0.55, 0.3244], ["C", 0.55, 0.85, 0.3244], ["C", 0.85, 0.95, 0.3244], ["C", 0.75, 0.25, 0.3244], ["C", 0.05, 0.35, 0.3244], ["C", 0.95, 0.65, 0.3244], ["C", 0.25, 0.75, 0.3244], ["Si", 0.0, 0.0, 0.2884], ["Si", 0.3, 0.1, 0.2884], ["Si", 0.2, 0.4, 0.2884], ["Si", 0.5, 0.5, 0.2884], ["Si", 0.4, 0.8, 0.2884], ["Si", 0.7, 0.9, 0.2884], ["Si", 0.6, 0.2, 0.2884], ["Si", 0.9, 0.3, 0.2884], ["Si", 0.8, 0.6, 0.2884], ["Si", 0.1, 0.7, 0.2884], ["C", 0.25, 0.25, 0.2523], ["C", 0.35, 0.95, 0.2523], ["C", 0.45, 0.65, 0.2523], ["C", 0.55, 0.35, 0.2523], ["C", 0.65, 0.05, 0.2523], ["C", 0.75, 0.75, 0.2523], ["C", 0.85, 0.45, 0.2523], ["C", 0.95, 0.15, 0.2523], ["C", 0.05, 0.85, 0.2523], ["C", 0.15, 0.55, 0.2523], ["Si", 0.1, 0.2, 0.2163], ["Si", 0.2, 0.9, 0.2163], ["Si", 0.3, 0.6, 0.2163], ["Si", 0.4, 0.3, 0.2163], ["Si", 0.5, 1.0, 0.2163], ["Si", 0.6, 0.7, 0.2163], ["Si", 0.7, 0.4, 0.2163], ["Si", 0.8, 0.1, 0.2163], ["Si", 0.9, 0.8, 0.2163], ["Si", 1.0, 0.5, 0.2163], ["C", 0.15, 0.05, 0.1802], ["C", 0.45, 0.15, 0.1802], ["C", 0.35, 0.45, 0.1802], ["C", 0.65, 0.55, 0.1802], ["C", 0.55, 0.85, 0.1802], ["C", 0.85, 0.95, 0.1802], ["C", 0.75, 0.25, 0.1802], ["C", 0.05, 0.35, 0.1802], ["C", 0.95, 0.65, 0.1802], ["C", 0.25, 0.75, 0.1802], ["Si", 0.0, 0.0, 0.1442], ["Si", 0.3, 0.1, 0.1442], ["Si", 0.2, 0.4, 0.1442], ["Si", 0.5, 0.5, 0.1442], ["Si", 0.4, 0.8, 0.1442], ["Si", 0.7, 0.9, 0.1442], ["Si", 0.6, 0.2, 0.1442], ["Si", 0.9, 0.3, 0.1442], ["Si", 0.8, 0.6, 0.1442], ["Si", 0.1, 0.7, 0.1442], ["C", 0.25, 0.25, 0.1081], ["C", 0.35, 0.95, 0.1081], ["C", 0.45, 0.65, 0.1081], ["C", 0.55, 0.35, 0.1081], ["C", 0.65, 0.05, 0.1081], ["C", 0.75, 0.75, 0.1081], ["C", 0.85, 0.45, 0.1081], ["C", 0.95, 0.15, 0.1081], ["C", 0.05, 0.85, 0.1081], ["C", 0.15, 0.55, 0.1081], ["Si", 0.0992, 0.2008, 0.0723], ["Si", 0.1992, 0.9002, 0.0728], ["Si", 0.2987, 0.5998, 0.0729], ["Si", 0.4016, 0.2995, 0.0714], ["Si", 0.5009, 0.0024, 0.0714], ["Si", 0.6006, 0.6996, 0.0729], ["Si", 0.6994, 0.3958, 0.0708], ["Si", 0.7972, 0.1013, 0.0708], ["Si", 0.9015, 0.7977, 0.0725], ["Si", 0.0003, 0.4975, 0.0719], ["C", 0.1475, 0.0486, 0.0367], ["C", 0.4521, 0.1505, 0.0332], ["C", 0.3488, 0.4524, 0.0366], ["C", 0.6508, 0.5514, 0.0365], ["C", 0.5498, 0.8481, 0.0362], ["C", 0.8513, 0.9467, 0.0362], ["C", 0.7459, 0.2459, 0.031], ["C", 0.0502, 0.3489, 0.0351], ["C", 0.9496, 0.6478, 0.035], ["C", 0.2478, 0.7502, 0.0366], ["Si", 0.9979, 0.0046, 0.001], ["Si", 0.2977, 0.0967, 0.0014], ["Si", 0.201, 0.4012, 0.9999], ["Si", 0.4979, 0.5086, 0.0025], ["Si", 0.3956, 0.8045, 0.0011], ["Si", 0.7026, 0.8912, 0.0024], ["Si", 0.5873, 0.2038, 0.9888], ["Si", 0.9008, 0.2958, 0.9978], ["Si", 0.7998, 0.5886, 0.9998], ["Si", 0.1033, 0.6916, 0.0009], ["Al", 0.5106, 0.1887, 0.7103], ["O", 0.8829, 0.5562, 0.6944], ["N", 0.455, 0.7072, 0.543], ["N", 0.5122, 0.8631, 0.6203], ["Al", 0.0989, 0.8975, 0.5838], ["O", 0.6121, 0.3495, 0.5771], ["Al", 0.2643, 0.2113, 0.6801], ["N", 0.3777, 0.5579, 0.6286], ["N", 0.2884, 0.061, 0.6445], ["Al", 0.7007, 0.3285, 0.7669], ["Al", 0.028, 0.8594, 0.7718], ["Al", 0.5736, 0.0791, 0.8116], ["Al", 0.9914, 0.6442, 0.5268], ["N", 0.3506, 0.4719, 0.4672], ["Al", 0.9339, 0.4694, 0.9143], ["N", 0.7455, 0.7418, 0.968], ["N", 0.2414, 0.7531, 0.4665], ["N", 0.5955, 0.6139, 0.8791], ["Al", 0.0984, 0.7085, 0.8653], ["Al", 0.4655, 0.061, 0.6246], ["Al", 0.8508, 0.2459, 0.8426], ["N", 0.3378, 0.9477, 0.9734], ["N", 0.0674, 0.2405, 0.5495], ["O", 0.1571, 0.9886, 0.7872], ["O", 0.533, 0.1735, 0.9325], ["Al", 0.3926, 0.5019, 0.6892], ["Al", 0.875, 0.9693, 0.8453], ["N", 0.2658, 0.7549, 0.8921], ["Al", 0.9701, 0.2218, 0.7394], ["N", 0.6101, 0.1046, 0.6616], ["Al", 0.9643, 0.5362, 0.7923], ["O", 0.8157, 0.9163, 0.8998], ["Al", 0.4256, 0.899, 0.5602], ["N", 0.0635, 0.6681, 0.758], ["N", 0.4472, 0.9451, 0.8076], ["Al", 0.229, 0.8935, 0.6731], ["N", 0.8033, 0.8817, 0.6294], ["N", 0.8678, 0.3228, 0.6284], ["N", 0.2473, 0.0997, 0.8935], ["O", 0.066, 0.3478, 0.9023], ["N", 0.871, 0.577, 0.5659], ["Al", 0.6476, 0.9071, 0.6643], ["Al", 0.7614, 0.4534, 0.5943], ["N", 0.5269, 0.0616, 0.5647], ["N", 0.667, 0.8631, 0.7209], ["Al", 0.3248, 0.9818, 0.7615], ["N", 0.3092, 0.2917, 0.5852], ["Al", 0.3302, 0.9302, 0.913], ["N", 0.2523, 0.9679, 0.5527], ["Al", 0.4477, 0.3778, 0.6123], ["Al", 0.0642, 0.1886, 0.4943], ["Al", 0.9924, 0.4175, 0.6684], ["N", 0.1993, 0.2696, 0.8138], ["N", 0.8687, 0.1088, 0.7029], ["Al", 0.6998, 0.5504, 0.6875], ["O", 0.9287, 0.0726, 0.4767], ["N", 0.3112, 0.477, 0.7456], ["Al", 0.2088, 0.1293, 0.589], ["N", 0.3388, 0.8443, 0.7196], ["Al", 0.1612, 0.1023, 0.8357], ["N", 0.3979, 0.6451, 0.8106], ["O", 0.7811, 0.8763, 0.4713], ["Al", 0.1822, 0.3952, 0.857], ["N", 0.5885, 0.4254, 0.8074], ["Al", 0.7178, 0.5313, 0.8426], ["Al", 0.6472, 0.0274, 0.9072], ["Al", 0.4455, 0.7955, 0.8468], ["O", 0.8231, 0.4059, 0.8716], ["N", 0.2502, 0.2483, 0.9691], ["Al", 0.2475, 0.3048, 0.7582], ["N", 0.1666, 0.0527, 0.4614], ["Al", 0.4817, 0.5295, 0.7697], ["O", 0.5407, 0.3709, 0.9755], ["Al", 0.3018, 0.5974, 0.9271], ["Al", 0.5076, 0.7811, 0.7309], ["Al", 0.2074, 0.6134, 0.6113], ["Al", 0.7572, 0.225, 0.6695], ["Al", 0.6882, 0.9682, 0.5844], ["O", 0.033, 0.8452, 0.9712], ["N", 0.3426, 0.4292, 0.8922], ["O", 0.8715, 0.9611, 0.784], ["N", 0.3387, 0.1537, 0.7347], ["Al", 0.753, 0.0118, 0.7421], ["N", 0.542, 0.598, 0.7169], ["Al", 0.1036, 0.1854, 0.927], ["N", 0.0652, 0.3442, 0.4594], ["N", 0.0351, 0.0496, 0.6134], ["Al", 0.3156, 0.616, 0.5106], ["O", 0.0125, 0.8423, 0.8388], ["Al", 0.8934, 0.7936, 0.9321], ["N", 0.1702, 0.5697, 0.5489], ["O", 0.1014, 0.5596, 0.656], ["Al", 0.9423, 0.977, 0.6622], ["N", 0.6488, 0.573, 0.4672], ["O", 0.9837, 0.1204, 0.8557], ["O", 0.4351, 0.1467, 0.4578], ["O", 0.9642, 0.651, 0.9053], ["O", 0.6658, 0.2361, 0.4822], ["N", 0.9545, 0.6385, 0.4647], ["O", 0.8158, 0.6191, 0.8059], ["N", 0.4279, 0.3219, 0.6716], ["Al", 0.5856, 0.7249, 0.9257], ["Al", 0.8576, 0.9496, 0.5179], ["Al", 0.0246, 0.6796, 0.6991], ["N", 0.9627, 0.1464, 0.9675], ["Al", 0.608, 0.7303, 0.5051], ["N", 0.7958, 0.0964, 0.5548], ["O", 0.7005, 0.3651, 0.7063], ["N", 0.0478, 0.868, 0.6983], ["N", 0.1138, 0.5498, 0.8324], ["N", 0.7113, 0.1079, 0.8522], ["Al", 0.1759, 0.9027, 0.5026], ["Al", 0.4657, 0.5072, 0.8526], ["Al", 0.3712, 0.2526, 0.9184], ["O", 0.1861, 0.7899, 0.6219], ["Al", 0.6354, 0.1981, 0.54], ["O", 0.671, 0.0254, 0.9707], ["N", 0.6297, 0.1538, 0.7593], ["N", 0.1627, 0.5532, 0.969], ["N", 0.8867, 0.3266, 0.7842], ["N", 0.5177, 0.8868, 0.8995], ["Al", 0.5053, 0.6765, 0.6074], ["N", 0.449, 0.6548, 0.9679], ["N", 0.6704, 0.5936, 0.6273], ["Al", 0.9305, 0.1828, 0.5871], ["N", 0.5268, 0.8473, 0.462], ["Al", 0.1836, 0.3821, 0.5549], ["N", 0.1038, 0.3001, 0.7051], ["Al", 0.7916, 0.7164, 0.5973], ["Al", 0.2268, 0.6062, 0.7828], ["N", 0.8551, 0.4469, 0.9689], ["N", 0.0132, 0.8405, 0.5318], ["O", 0.7166, 0.8166, 0.5483]]}, "structure_after_r2scan": {"lattice_angstrom": [[8.708, 4.354, 0.0], [-4.354, 8.708, 0.0], [0.0, 0.0, 30.2]], "sites_fractional": [["Si", 0.0146, 0.0153, 0.4311], ["Si", 0.3055, 0.1008, 0.4285], ["Si", 0.2148, 0.4086, 0.4337], ["Si", 0.5063, 0.5077, 0.4369], ["Si", 0.391, 0.7989, 0.4314], ["Si", 0.6734, 0.8879, 0.4324], ["Si", 0.5857, 0.1985, 0.4377], ["Si", 0.9343, 0.3166, 0.4246], ["Si", 0.8013, 0.605, 0.4369], ["Si", 0.0935, 0.696, 0.434], ["C", 0.2553, 0.255, 0.3959], ["C", 0.3471, 0.9485, 0.3947], ["C", 0.4474, 0.6489, 0.3966], ["C", 0.553, 0.3525, 0.4002], ["C", 0.6499, 0.0521, 0.3997], ["C", 0.7467, 0.7477, 0.3961], ["C", 0.8476, 0.4548, 0.3975], ["C", 0.9527, 0.1544, 0.3943], ["C", 0.0447, 0.8527, 0.399], ["C", 0.152, 0.5526, 0.3966], ["Si", 0.1068, 0.2038, 0.3589], ["Si", 0.1977, 0.8994, 0.3602], ["Si", 0.3013, 0.6, 0.3605], ["Si", 0.4053, 0.3029, 0.361], ["Si", 0.5007, 0.9999, 0.3605], ["Si", 0.5984, 0.6981, 0.3607], ["Si", 0.6984, 0.3998, 0.3616], ["Si", 0.7972, 0.0997, 0.361], ["Si", 0.895, 0.8007, 0.3614], ["Si", 0.0031, 0.5034, 0.3603], ["C", 0.15, 0.05, 0.3244], ["C", 0.45, 0.15, 0.3244], ["C", 0.35, 0.45, 0.3244], ["C", 0.65, 0.55, 0.3244], ["C", 0.55, 0.85, 0.3244], ["C", 0.85, 0.95, 0.3244], ["C", 0.75, 0.25, 0.3244], ["C", 0.05, 0.35, 0.3244], ["C", 0.95, 0.65, 0.3244], ["C", 0.25, 0.75, 0.3244], ["Si", 0.0, 0.0, 0.2884], ["Si", 0.3, 0.1, 0.2884], ["Si", 0.2, 0.4, 0.2884], ["Si", 0.5, 0.5, 0.2884], ["Si", 0.4, 0.8, 0.2884], ["Si", 0.7, 0.9, 0.2884], ["Si", 0.6, 0.2, 0.2884], ["Si", 0.9, 0.3, 0.2884], ["Si", 0.8, 0.6, 0.2884], ["Si", 0.1, 0.7, 0.2884], ["C", 0.25, 0.25, 0.2523], ["C", 0.35, 0.95, 0.2523], ["C", 0.45, 0.65, 0.2523], ["C", 0.55, 0.35, 0.2523], ["C", 0.65, 0.05, 0.2523], ["C", 0.75, 0.75, 0.2523], ["C", 0.85, 0.45, 0.2523], ["C", 0.95, 0.15, 0.2523], ["C", 0.05, 0.85, 0.2523], ["C", 0.15, 0.55, 0.2523], ["Si", 0.1, 0.2, 0.2163], ["Si", 0.2, 0.9, 0.2163], ["Si", 0.3, 0.6, 0.2163], ["Si", 0.4, 0.3, 0.2163], ["Si", 0.5, 1.0, 0.2163], ["Si", 0.6, 0.7, 0.2163], ["Si", 0.7, 0.4, 0.2163], ["Si", 0.8, 0.1, 0.2163], ["Si", 0.9, 0.8, 0.2163], ["Si", 1.0, 0.5, 0.2163], ["C", 0.15, 0.05, 0.1802], ["C", 0.45, 0.15, 0.1802], ["C", 0.35, 0.45, 0.1802], ["C", 0.65, 0.55, 0.1802], ["C", 0.55, 0.85, 0.1802], ["C", 0.85, 0.95, 0.1802], ["C", 0.75, 0.25, 0.1802], ["C", 0.05, 0.35, 0.1802], ["C", 0.95, 0.65, 0.1802], ["C", 0.25, 0.75, 0.1802], ["Si", 0.0, 0.0, 0.1442], ["Si", 0.3, 0.1, 0.1442], ["Si", 0.2, 0.4, 0.1442], ["Si", 0.5, 0.5, 0.1442], ["Si", 0.4, 0.8, 0.1442], ["Si", 0.7, 0.9, 0.1442], ["Si", 0.6, 0.2, 0.1442], ["Si", 0.9, 0.3, 0.1442], ["Si", 0.8, 0.6, 0.1442], ["Si", 0.1, 0.7, 0.1442], ["C", 0.25, 0.25, 0.1081], ["C", 0.35, 0.95, 0.1081], ["C", 0.45, 0.65, 0.1081], ["C", 0.55, 0.35, 0.1081], ["C", 0.65, 0.05, 0.1081], ["C", 0.75, 0.75, 0.1081], ["C", 0.85, 0.45, 0.1081], ["C", 0.95, 0.15, 0.1081], ["C", 0.05, 0.85, 0.1081], ["C", 0.15, 0.55, 0.1081], ["Si", 0.0995, 0.2, 0.0721], ["Si", 0.1995, 0.8996, 0.0726], ["Si", 0.299, 0.599, 0.0727], ["Si", 0.4021, 0.2988, 0.0713], ["Si", 0.5011, 0.0013, 0.0713], ["Si", 0.6012, 0.6989, 0.0728], ["Si", 0.6998, 0.3951, 0.0706], ["Si", 0.7977, 0.1003, 0.0707], ["Si", 0.9019, 0.7971, 0.0723], ["Si", 0.0006, 0.4969, 0.0718], ["C", 0.1475, 0.0474, 0.0369], ["C", 0.4523, 0.1492, 0.0337], ["C", 0.3497, 0.4511, 0.0369], ["C", 0.6516, 0.5505, 0.0367], ["C", 0.5508, 0.8471, 0.0364], ["C", 0.8517, 0.9457, 0.0365], ["C", 0.746, 0.2444, 0.0313], ["C", 0.0509, 0.3481, 0.0354], ["C", 0.9503, 0.6471, 0.0353], ["C", 0.2482, 0.7494, 0.0368], ["Si", 0.998, 0.0033, 0.0012], ["Si", 0.2982, 0.0955, 0.0017], ["Si", 0.2022, 0.3998, 0.0], ["Si", 0.4993, 0.5065, 0.0027], ["Si", 0.3969, 0.8024, 0.0015], ["Si", 0.7036, 0.89, 0.0025], ["Si", 0.588, 0.2008, 0.9893], ["Si", 0.9016, 0.2944, 0.9981], ["Si", 0.8009, 0.5873, 0.9999], ["Si", 0.1043, 0.6901, 0.0011], ["Al", 0.5174, 0.184, 0.7105], ["O", 0.8887, 0.5508, 0.6951], ["N", 0.4599, 0.7045, 0.5433], ["N", 0.5212, 0.8573, 0.6213], ["Al", 0.1049, 0.8939, 0.5841], ["O", 0.617, 0.3444, 0.5775], ["Al", 0.2715, 0.207, 0.6807], ["N", 0.3837, 0.5535, 0.6293], ["N", 0.2961, 0.0567, 0.6449], ["Al", 0.7059, 0.3238, 0.7675], ["Al", 0.0344, 0.8576, 0.7693], ["Al", 0.5769, 0.0775, 0.8124], ["Al", 0.9952, 0.6405, 0.5272], ["N", 0.3516, 0.471, 0.4671], ["Al", 0.9358, 0.4655, 0.9147], ["N", 0.7471, 0.7406, 0.9687], ["N", 0.2437, 0.7521, 0.4665], ["N", 0.6053, 0.6003, 0.8825], ["Al", 0.1017, 0.7053, 0.8662], ["Al", 0.4738, 0.0528, 0.6261], ["Al", 0.8557, 0.2409, 0.8428], ["N", 0.3392, 0.9459, 0.9742], ["N", 0.0695, 0.2378, 0.5495], ["O", 0.1601, 0.9862, 0.7869], ["O", 0.5341, 0.1707, 0.933], ["Al", 0.3994, 0.4951, 0.6899], ["Al", 0.8809, 0.9651, 0.8461], ["N", 0.2702, 0.7531, 0.8927], ["Al", 0.9777, 0.2171, 0.7402], ["N", 0.6182, 0.0978, 0.6625], ["Al", 0.9695, 0.5334, 0.7931], ["O", 0.8175, 0.9144, 0.9006], ["Al", 0.4304, 0.8949, 0.561], ["N", 0.0691, 0.6638, 0.7586], ["N", 0.4433, 0.951, 0.8107], ["Al", 0.2356, 0.8903, 0.6738], ["N", 0.8119, 0.8758, 0.6298], ["N", 0.8736, 0.317, 0.629], ["N", 0.2501, 0.097, 0.8946], ["O", 0.0708, 0.347, 0.9034], ["N", 0.8771, 0.5709, 0.5664], ["Al", 0.6581, 0.9017, 0.6651], ["Al", 0.7672, 0.4472, 0.5948], ["N", 0.5325, 0.0559, 0.5659], ["N", 0.6734, 0.8571, 0.7218], ["Al", 0.3299, 0.9801, 0.7621], ["N", 0.3127, 0.2892, 0.5844], ["Al", 0.3338, 0.9287, 0.9138], ["N", 0.2575, 0.9646, 0.5528], ["Al", 0.4513, 0.3729, 0.6123], ["Al", 0.0647, 0.1858, 0.4944], ["Al", 0.9984, 0.4123, 0.6688], ["N", 0.2042, 0.2655, 0.8146], ["N", 0.8765, 0.1034, 0.7039], ["Al", 0.7061, 0.5428, 0.6879], ["O", 0.9308, 0.0669, 0.477], ["N", 0.318, 0.4738, 0.7466], ["Al", 0.2163, 0.1254, 0.5896], ["N", 0.3447, 0.8408, 0.7205], ["Al", 0.1668, 0.0973, 0.8362], ["N", 0.4048, 0.6429, 0.8121], ["O", 0.7783, 0.8713, 0.4731], ["Al", 0.1867, 0.3921, 0.8575], ["N", 0.5938, 0.4213, 0.8082], ["Al", 0.7232, 0.5243, 0.8436], ["Al", 0.6502, 0.023, 0.9072], ["Al", 0.4408, 0.7973, 0.8471], ["O", 0.8284, 0.3988, 0.8721], ["N", 0.2511, 0.2464, 0.9698], ["Al", 0.2542, 0.3013, 0.759], ["N", 0.1688, 0.0521, 0.4614], ["Al", 0.4872, 0.5269, 0.7707], ["O", 0.5425, 0.3679, 0.9765], ["Al", 0.305, 0.595, 0.9274], ["Al", 0.5133, 0.7744, 0.729], ["Al", 0.2139, 0.6104, 0.6117], ["Al", 0.7643, 0.2188, 0.6703], ["Al", 0.6935, 0.9615, 0.5852], ["O", 0.0332, 0.8439, 0.9718], ["N", 0.3459, 0.4272, 0.8931], ["O", 0.8772, 0.9554, 0.7848], ["N", 0.3461, 0.1509, 0.7353], ["Al", 0.7592, 0.0071, 0.7429], ["N", 0.5491, 0.5916, 0.7174], ["Al", 0.1042, 0.1825, 0.9267], ["N", 0.0656, 0.3418, 0.4594], ["N", 0.043, 0.0461, 0.614], ["Al", 0.3192, 0.6145, 0.5107], ["O", 0.0188, 0.8419, 0.8418], ["Al", 0.8949, 0.7902, 0.9319], ["N", 0.1747, 0.5674, 0.5493], ["O", 0.1056, 0.5554, 0.6557], ["Al", 0.9501, 0.9726, 0.6627], ["N", 0.6502, 0.5726, 0.4669], ["O", 0.9886, 0.1176, 0.8573], ["O", 0.4365, 0.1472, 0.4575], ["O", 0.9677, 0.6464, 0.9066], ["O", 0.6689, 0.2318, 0.4827], ["N", 0.9566, 0.6377, 0.4648], ["O", 0.8221, 0.6149, 0.808], ["N", 0.4351, 0.3166, 0.6716], ["Al", 0.5882, 0.7199, 0.926], ["Al", 0.8619, 0.9441, 0.5184], ["Al", 0.0305, 0.6738, 0.6995], ["N", 0.9639, 0.1452, 0.968], ["Al", 0.6128, 0.7302, 0.505], ["N", 0.8006, 0.0898, 0.5554], ["O", 0.7067, 0.3585, 0.7069], ["N", 0.0543, 0.8637, 0.6994], ["N", 0.1189, 0.5472, 0.8332], ["N", 0.7153, 0.1047, 0.8528], ["Al", 0.1798, 0.9011, 0.5026], ["Al", 0.4725, 0.5043, 0.854], ["Al", 0.3727, 0.2505, 0.9189], ["O", 0.1923, 0.7869, 0.6223], ["Al", 0.6401, 0.192, 0.5407], ["O", 0.6722, 0.0251, 0.9712], ["N", 0.6358, 0.1485, 0.7599], ["N", 0.1654, 0.5524, 0.9697], ["N", 0.8924, 0.3221, 0.7848], ["N", 0.5206, 0.8815, 0.9002], ["Al", 0.5121, 0.671, 0.6078], ["N", 0.4507, 0.6525, 0.9689], ["N", 0.6773, 0.5877, 0.6278], ["Al", 0.9357, 0.177, 0.5876], ["N", 0.5273, 0.8463, 0.4622], ["Al", 0.1846, 0.3795, 0.5553], ["N", 0.1104, 0.296, 0.7058], ["Al", 0.7979, 0.7101, 0.5978], ["Al", 0.2332, 0.603, 0.7837], ["N", 0.8564, 0.4454, 0.9695], ["N", 0.0179, 0.8371, 0.5321], ["O", 0.7216, 0.8101, 0.5495]]}, "definitions": "The barrier for holes is the channel's valence edge less the insulator's, and that for electrons is the insulator's conduction edge less the channel's. By our own rule, the glass's valence edge passes over one filled level for every 20 anions, which in oxides usually puts it 0.2 to 0.7 eV under the highest, and with nitrogen can put it further. Its conduction edge passes over up to as many empty levels that are spread over fewer than ten atoms.", "run_times": ["r²SCAN and HSE06 on the channel's crystal in our DFT code (8 atoms): 9 s on 16 vCPUs (AMD EPYC).", "melt, quench and vibrations of the glass with PET-MAD, 6 runs (135 atoms): 2,981 to 3,969 s each on 4 vCPUs (AMD EPYC).", "r²SCAN relaxation of the glass in our DFT code, 6 runs (135 atoms): 101 to 313 s each on 16 vCPUs (AMD EPYC, Intel Xeon).", "levels of the glass in our DFT code, once with HSE06 and twice with dielectric-dependent PBE0, 6 runs (135 atoms): 125 to 267 s each on 16 vCPUs (AMD EPYC).", "melt and quench of the insulator on the channel with PET-MAD, 10 runs (263 atoms): 1,132 to 1,681 s each on 16 vCPUs (AMD EPYC).", "r²SCAN relaxation of the stack in our DFT code, 10 runs (263 atoms): 69 to 194 s each on 16 vCPUs (AMD EPYC, Intel Xeon)."]}